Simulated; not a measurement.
{"formula": "Sc2Zr3N4", "space_group": "P-3m1", "property": "magnetic moments under pressure", "method": {"name": "r²SCAN, from cells of slightly less and more volume with the shape and atoms relaxed, at 0 K", "program": "dft", "known_error": "In our tests of r²SCAN on three strongly magnetic metals, the net moment's fall with pressure was within 12% of the measured one in two of them, but three times too small in YFe₂, and in 29 crystals whose d ln m/d ln V was 1 or more, another meta-GGA found no magnetic order in half, and typically differed by a factor of two in the rest."}, "caution": "Some of these results are doubtful; see the notes after them.", "values": {"log_moment_slope_with_log_volume": -0.26, "hydrostatic_bulk_modulus_GPa": 198}, "structure": {"cell": {"a": 3.228, "c": 13.096}, "sites": [["Sc", "2d", "1/3", "2/3", 0.2021], ["Zr", "1a", 0, 0, 0], ["Zr", "2d", "1/3", "2/3", 0.6024], ["N", "2c", 0, 0, 0.2975], ["N", "2d", "1/3", "2/3", 0.9027]], "relaxed_in": "r²SCAN", "starting_structure": "a calculated one from the Alexandria database"}, "ground_state": {"method": "r²SCAN", "program": "dft", "energy_above_hull_meV_per_atom": 36, "magnetic_order": "ferromagnetic", "kind_of_order_is_decided_in_this_method": false}, "notes_on_the_results": {"notes": ["With 2% less and more volume (steps of 0.02 in ln V), and the shape and atoms relaxed, in the same magnetic order, the pressure changes by +4.14 and −3.80 GPa, which is a bulk modulus of 198 GPa. Each 1% of volume changes a by 0.33% and c by 0.35%.", "The integral of the spin density's size, which is 0.05 μB per atom, changes by +0.49% when squeezed and by −0.56% when stretched, so d ln m/d ln V is −0.26. The net moment doesn't change.", "Its elastic constants didn't settle whether the structure is mechanically stable, and these results are for it with its symmetry kept.", "The remaining notes are on the crystal's structure and ground state.", "The magnetic order is undecided, since a rougher run with opposed spins, which are slight within the atomic spheres, ended near or below parallel spins and wasn't followed up. DFT often gives a metal weak moments that the real one lacks, so this one's may not be real."]}, "run_times": {"this_property": ["r²SCAN relaxation in a fixed cell, 5 runs (9 atoms, 900 k-points, spin-polarised): from 19 s (1 step) to 41 s (4 steps) on 16 vCPUs (AMD EPYC), summing to 2.5 min."]}}